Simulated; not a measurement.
{"film": "amorphous In–Sb oxide (In:Sb = 5:1)", "defect": "an oxygen vacancy", "series": "Oxygen vacancies in amorphous In–Sb oxide (In:Sb = 5:1), from site to site", "method": "Plane-wave PAW DFT in our DFT code, at the one k-point (¼, ¼, ¼) and at the film's own fixed lattice. r²SCAN found the structures, with the middle of a smooth cutoff at 330 eV in the searches and then at 540 eV. HSE06, DD-PBE0 and HISS are single points at those structures, at 510 eV. DD-PBE0 has 1/ε∞ = 0.25 of exact exchange, by the film's calculated ε∞, and HISS is a double range-separated hybrid. An even number of electrons was relaxed without spin, and then tested for a lower magnetic state in r²SCAN, but in the hybrids only at saddles with a narrow gap. \"HSE06, relaxed\" is no single point, but has each structure converged again in HSE06. At each charge DFT relaxed starting structures about the site, and for a full shell that stayed there a learned potential proposed more. The lowest form at the site was taken, which needn't be the lowest in the cell. Where hops were searched, it then settled, step by step, into any lower minimum that it reaches with its electrons kept, either over less than 0.2 eV or, if that minimum is no hop away, by a way no higher than its lowest hop. Values are for the settled form unless they say otherwise. A vacancy lies at that O site of the perfect film which is left over when all O are matched to those by the least movement, so it can move while trapped electrons stay on some of the same metals. An ionised one often settles at another site, and its main level then includes that move. Annealing, which wasn't done, would let an ionised one find lower sites and the glass close up further about it, and so raise its levels. Where no other start held two electrons, some moved metals or an O by 1 to 3 Å to make room for them, and how fast such a form arises is unknown. A formation energy has the Fermi level at the conduction edge, counts O from ½O₂ and H from ½H₂ at rest, and has Kumagai and Oba's correction for a charge's images. A level (q/q′) is the Fermi level at which those charges tie. Levels are counted from the same method's conduction edge in the perfect cell, with its atoms at rest, so a negative one is in the gap and a positive one in the band. That edge is at Γ, from a 2×2×2 mesh. Electrons that spread over more than a quarter of the atoms are the band's, and give no value. Atoms' shares and charges, lengths and harmonic wavenumbers are r²SCAN's. A free energy adds the ideal gas and three modes for each atom that comes or goes, and no other change in the film's vibrations or edges. To see whether the glass itself had relaxed, each full shell's form was undone, with any missing O put back in the best of up to 25 holes. A form one hop away wasn't, and may include such a gain. It's the end of one of the lowest few hops, and others may end lower. A metal counts as bonded to O and to H within 2.65 and 2.45 Å for In and 2.55 and 2.25 Å for Sb. A bond to O is broken or made if it passes that by 0.15 Å on both sides. Coordinates are in Å from the O, the vacant site, the H or the middle of two H.", "film's_making": "The film is modelled by 6 cubic and periodic cells of 160 atoms, with no surface and no hydrogen of their own. They're fully oxidised (In at +3, Sb at +5), so no cation dopes them, and they have no carriers. A learned potential cooled each from a melt, at 30 K/ps from 1,900 to 700 K, at no pressure. Its cations began mixed at random, and cells so small can't show whether they would separate. 4 more of this film's cells were dropped for an O–O bond. r²SCAN relaxed the cells to zero pressure, though a cube keeps a shear stress, mostly of 1 to 2 GPa, and aged them: it put a vacancy (neutral, and +2) or a proton at each O, or a hydride beside each metal atom, relaxed, undid that and relaxed again, and kept forms that were over 0.04 eV lower with no O–O or metal–metal bond. A wider search can still find lower ones. A sputtered or ALD film isn't made so, and its structure may differ.", "known_errors": "A random sample of defects was repeated, across some tens of amorphous oxides of In or Sn with various other cations. At the same structures, 34 r²SCAN levels differed in VASP by 0.03 eV, and 70 formation energies by 0.05 (root mean squares; 2 and 4% of the gap). From each method's conduction edge, 136 levels lay on average 0.53 eV higher in r²SCAN than in the RPA with G₀W₀'s edge, and 0.38 higher in HSE06 (20 and 14% of G₀W₀'s gap). DD-PBE0's and HISS's differed from the RPA's by 2 and 4% of it (root mean squares), though their gaps are 19 and 23% wider. None of those was a one-electron level, or that of a hydroxyl's own search. The following tests are of the same methods in amorphous In–Ga–Zn oxides, and not in this film. At 34 sites r²SCAN's search was repeated with twice the effort and another seed. Of their 60 forms, 49 kept their energy within 0.05 eV. Seven came out lower, by up to 0.4 eV (about 30% of r²SCAN's gap), and four higher, by up to 0.75. Forms in five compositions were relaxed again in cells eight times as large, in r²SCAN at the lower cutoff and with no new search. Some bare vacancies then gave their electrons to the band, and fell by 0.4 to 1.5 eV (30% of r²SCAN's gap or more), so the small cell can hold forms that a film wouldn't. They were all three neutral ones whose filled level lay within 0.3 eV of the conduction edge, three of 13 from there to 0.7, and seven of nine at +1 within 0.6, but none of 13 deeper forms. With electrons kept at the defect, 39 levels moved by 0.05 eV (root mean square; 4% of that gap), and 81 formation energies by 0.06, but 20 others, in which more than five atoms move over 0.5 Å, by 0.18 (15%). Where the ionised vacancy barely stays at its site, how far it settles depends on the search. ", "lab_check": "Nothing that this method gives for defects in this film has been checked against measurements. Against six measured amorphous oxides with Sn or Mg, HSE06's gaps were on average 31% too narrow, and HISS's and DD-PBE0's 12 and 15% off (root mean squares). What follows is of the same method in oxides of In, Ga and Zn alone. We found no measured thermodynamic level or formation energy of this defect in an amorphous film, so those and their trends with composition are unchecked. In crystalline ZnO, each method makes the vacancy deep, with no stable +1 charge, as is observed. Its filled level's depth there was 32% (1.0 eV) less than its absorption peak's energy in HSE06, which misses our bar of 0.8 eV, and 9 to 11% less in DD-PBE0 and HISS. With no bar set, 53 neutral vacancies' filled levels in amorphous InGaZnO₄ were compared with the mean optical depths of states in two sorts of transistor, which were put down to vacancies only by comparison with DFT. On average HSE06's were 17 and 31% too shallow, DD-PBE0's 36 and 13% too deep, and HISS's within 15%. HSE06's gap of amorphous InGaZnO₄ is 21% under measured ones, and DD-PBE0's and HISS's are 8 to 9% over.", "cell": {"atoms": "In50 Sb10 O100", "side_Å": 12.83, "film's_density_g/cm³": 6.74}, "site": "cell 2, site 114 (In3Sb), an O that was chosen at random, apart from its cell's others", "that_O_in_the_perfect_film": {"its_metals_(and_how_many_O_each_has)": "Sb at 1.97 Å (6 O), In at 2.14 Å (6 O), In at 2.39 Å (7 O), In at 2.48 Å (5 O)", "Bader_charge_e": -1.27, "electron's_potential_energy_over_the_mean_at_O_eV": -0.18, "atoms_within_3.5_Å_xyz": "O 0.00 0.00 0.00; Sb 0.58 0.53 -1.80; In 0.26 -1.91 0.94; In -0.15 1.48 1.87; In -2.44 -0.43 -0.10; O -0.30 -0.54 2.47; O -1.72 -0.09 -2.09; O -0.37 2.28 -1.53; O 0.91 -1.37 -2.26; O -2.24 1.41 0.96; O 2.30 1.25 -1.27; O -1.80 -2.48 0.24; O 1.77 2.30 1.36; O 2.51 -1.93 1.02"}, "cell's_gap_eV": {"r²SCAN": 1.15, "HSE06": 2.13, "DD-PBE0": 2.82, "HISS": 3.11, "HSE06, relaxed": 2.22}, "calculated_static_permittivity_in_the_correction": 16.4, "charges": [{"charge": "+2", "starting_structures": "27, of which 2 went to another place or bonding", "film's_change": {"furthest_move": "O by 1.04 Å", "move_over_0.5_Å": "8 O and 1 Sb", "bonds_broken": "4 In–O and 1 Sb–O", "bonds_made": "6 In–O and 1 Sb–O"}, "atoms_within_3.5_Å_xyz": "O -0.59 -0.44 1.77; O 0.86 -1.21 -1.26; In 0.35 -2.00 0.71; Sb 1.28 0.50 -2.09; In -0.18 1.70 1.93; O -1.98 -0.26 -1.70; In -2.61 -0.56 0.32; O 0.07 2.02 -1.86; O -2.20 1.61 0.89; O 2.72 1.01 -0.88; O 1.75 2.37 1.37; O -1.90 -2.71 0.30; O 2.57 -1.97 1.00", "formation_energy_eV": {"r²SCAN": 1.75, "HSE06": 2.04, "DD-PBE0": 2.66, "HISS": 3.39, "HSE06, relaxed": 2.15}, "of_which_the_images'_correction_in_r²SCAN_eV": 0.29}, {"charge": "+1", "starting_structures": "6, of which 6 gave electrons to the conduction band", "no_form": "r²SCAN found none here, and the hybrids weren't tried."}, {"charge": "0", "starting_structures": "35, of which 8 gave electrons to the conduction band", "trapped_electrons": {"of_the_highest_filled_level": "Sb with 4 O has 24% (and gains 1.02 e)"}, "film's_change": {"furthest_move": "O by 0.95 Å", "move_over_0.5_Å": "7 O and 5 In", "bonds_broken": "6 In–O", "bonds_made": "10 In–O"}, "atoms_within_3.5_Å_xyz": "Sb 0.68 0.82 -1.42; O -0.63 -0.52 1.78; In 0.28 -2.09 0.63; O 0.87 -1.68 -1.40; O -1.83 -0.14 -1.62; In -0.21 1.65 1.96; In -2.54 -0.54 0.43; O -2.20 1.60 0.95; O -0.43 2.43 -1.81; O 1.68 2.29 1.32; O -1.90 -2.72 0.31; O 2.30 1.99 -1.40; O 2.61 -2.14 0.78; O 0.60 0.36 -3.40", "trapped_electrons'_Kohn–Sham_level_eV": {"r²SCAN": -0.61, "HSE06": -1.26, "DD-PBE0": -1.92, "HISS": -1.91, "HSE06, relaxed": -1.43}, "formation_energy_eV": {"r²SCAN": 2.71, "HSE06": 2.53, "DD-PBE0": 2.55, "HISS": 2.98, "HSE06, relaxed": 2.52}}], "level_(+2/0)_from_the_conduction_edge_eV": {"r²SCAN": 0.48, "HSE06": 0.24, "DD-PBE0": -0.06, "HISS": -0.2, "HSE06, relaxed": 0.18}, "stable_charge_at_the_conduction_edge,_before_any_hop": {"r²SCAN": "+2", "HSE06": "+2", "DD-PBE0": "0", "HISS": "0", "HSE06, relaxed": "+2"}, "those_methods_agree_on_it": false, "repeats": [{"method": "Exact exchange with RPA correlation in our DFT code, on r²SCAN's orbitals, with a screening cutoff of 200 eV and at the same k-point and structures. The program warns of so coarse a mesh, but in one InGaZnO₄ cell a 2×2×2 one moved a level and two barriers by under 0.01 eV (about 1% of a barrier). The gap and the edge are G₀W₀'s, on r²SCAN, with a 2×2×2 mesh and a screening cutoff of 100 eV, and the images' correction is r²SCAN's.", "cell's_gap_eV": 2.3, "level_(+2/0)_from_the_conduction_edge_eV": -0.12}], "notes": ["At charge 0, r²SCAN's search found a way under 0.2 eV high on which it gives electrons to the conduction band."], "note_on_the_runs": "A run of rough relaxations has up to four, with the time of all and the steps of the longest.", "run_times": ["rough r²SCAN relaxations of a search, in our DFT code, 44 runs (159 to 160 atoms): 55 to 1,806 s each on 4 vCPUs (AMD EPYC, AMD EPYC 9755, Intel Xeon).", "relaxations with a learned potential, and not DFT, 2 runs (159 atoms): 8 to 9 s each on one shared H100.", "r²SCAN relaxation and single point, in our DFT code, 3 runs (159 to 160 atoms): 161 to 321 s each on 8 vCPUs (AMD EPYC).", "single points in HSE06, DD-PBE0, HISS, with the search for lower states, in our DFT code, 2 runs (159 atoms): 35 to 36 s each on one H100.", "HSE06 relaxation and single point, in our DFT code, 2 runs (159 atoms): 22 to 27 s each on one H100.", "the molecule O₂ in each method, in our DFT code (2 atoms): 82 s on one H200.", "r²SCAN force constants by finite differences, in our DFT code (160 atoms): 210 s on 8 vCPUs (AMD EPYC).", "single point with r²SCAN, then GW, in our DFT code (160 atoms): 39 s on one H100.", "single point with r²SCAN, then the RPA, in our DFT code, 2 runs (159 atoms): 86 to 95 s each on one H100.", "single points in HSE06, DD-PBE0, HISS, with the search for lower states, in our DFT code (160 atoms): 982 s on 16 vCPUs (Intel Xeon).", "HSE06 relaxation and single point, in our DFT code (160 atoms): 484 s on 16 vCPUs (AMD EPYC).", "single points in r²SCAN, HSE06, DD-PBE0, HISS, with the search for lower states, in our DFT code (160 atoms): 3,485 s on 32 vCPUs (Intel Xeon).", "single points in HSE06, with the search for lower states, in our DFT code (160 atoms): 36 s on one H100."]}